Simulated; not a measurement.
{"formula": "MnV(PO4)2", "space_group": "P1", "property": "magnetic ground state among collinear orders", "method": {"name": "r²SCAN+U (U = 1.7 eV on Mn and 1 eV on V)", "program": "dft", "known_error": "On oxides and halides with a U in our tests, it told rightly whether a magnet has a net moment or is an antiferromagnet in 158 of 184, missed measured ordered moments by 0.3 μB on average, and gave an order to 10 of 11 that really have none. Its competing phases and elements may have used one too. Put on one zero, their energies agreed within 0.13 meV per atom in nine of ten, but about one magnetic run in fifty ended in another state."}, "notes": ["The moments are spins alone, and a site's is that within a sphere whose radius is about 0.4 of its atom's shortest bond.", "A label such as Mn2 counts that element's sites, in the structure's order.", "In our tests on oxides, the gap in r²SCAN with a U missed measured ones by 0.5 eV on average, and was about as often too wide as too narrow.", "With a U, an order of the d orbitals can distort a crystal far more than it really does."], "caution": "Some of these results are doubtful; see the notes after them.", "values": {"magnetic_order": "antiferromagnetic", "kind_of_order_is_decided_in_this_method": false, "net_moment_μB_per_formula_unit": 0.0, "site_moments_μB": {"Mn2": [4.25, -4.25], "Mn1": [3.31, -3.31], "Mn3": [4.33, -4.33], "V3": [0.81, -0.81], "V2": [0.79, -0.79], "V1": [1.5, -1.5], "O5": [0.04, -0.04]}, "list_of_orders": [{"order": "spins opposed in all of the Mn2–V1 pairs at 2.97 Å, all of the Mn1–V3 pairs at 4.42 Å, none of the V1–V2 pairs at 4.45 Å, all of the Mn2–V3 pairs at 4.89 Å and all of the Mn2–V2 pairs at 4.90 Å", "energy_meV_per_magnetic_atom": -2.4}, {"order": "the ground state's order (spins opposed in all of the Mn2–V1 pairs at 2.97 Å, all of the Mn1–V3 pairs at 4.42 Å, all of the V1–V2 pairs at 4.45 Å, all of the Mn2–V3 pairs at 4.89 Å and none of the Mn2–V2 pairs at 4.90 Å)", "energy_meV_per_magnetic_atom": -2.0}, {"order": "spins opposed in all of the Mn2–V1 pairs at 2.97 Å, all of the Mn1–V3 pairs at 4.42 Å, none of the V1–V2 pairs at 4.45 Å, none of the Mn2–V3 pairs at 4.89 Å and all of the Mn2–V2 pairs at 4.90 Å", "energy_meV_per_magnetic_atom": -1.8}, {"order": "Mn opposed to V (spins opposed in all of the Mn2–V1 pairs at 2.97 Å, all of the Mn1–V3 pairs at 4.42 Å, none of the V1–V2 pairs at 4.45 Å, all of the Mn2–V3 pairs at 4.89 Å and all of the Mn2–V2 pairs at 4.90 Å)", "energy_meV_per_magnetic_atom": -0.6}, {"order": "parallel spins", "energy_meV_per_magnetic_atom": 0}]}, "structure": {"cell": {"a": 8.428, "b": 8.505, "c": 8.506, "alpha": 119.11, "beta": 119.5, "gamma": 90.43}, "sites": [["Mn", "1a", 0, 0, 0], ["Mn", "1a", 0.1381, 0.8585, 0.709], ["Mn", "1a", 0.6389, 0.3547, 0.7112], ["V", "1a", 0.2806, 0.7132, 0.4281], ["V", "1a", 0.493, 0.498, 0.0001], ["V", "1a", 0.7826, 0.2096, 0.4199], ["P", "1a", 0.0924, 0.3145, 0.9199], ["P", "1a", 0.1843, 0.3988, 0.5073], ["P", "1a", 0.3864, 0.8953, 0.209], ["P", "1a", 0.6006, 0.1046, 0.9203], ["P", "1a", 0.6793, 0.6002, 0.4946], ["P", "1a", 0.8859, 0.8143, 0.2068], ["O", "1a", 0.0185, 0.3508, 0.5254], ["O", "1a", 0.0515, 0.8054, 0.3903], ["O", "1a", 0.0855, 0.1218, 0.8971], ["O", "1a", 0.1239, 0.4747, 0.1281], ["O", "1a", 0.1614, 0.2448, 0.3032], ["O", "1a", 0.1896, 0.5917, 0.5348], ["O", "1a", 0.2214, 0.9062, 0.0259], ["O", "1a", 0.2526, 0.3512, 0.8913], ["O", "1a", 0.3326, 0.8682, 0.3409], ["O", "1a", 0.3798, 0.4274, 0.7011], ["O", "1a", 0.4069, 0.9432, 0.7503], ["O", "1a", 0.4499, 0.7336, 0.0938], ["O", "1a", 0.5211, 0.6605, 0.5206], ["O", "1a", 0.5518, 0.0889, 0.3758], ["O", "1a", 0.5783, 0.2707, 0.8893], ["O", "1a", 0.6255, 0.5278, 0.2626], ["O", "1a", 0.6459, 0.1709, 0.1458], ["O", "1a", 0.6981, 0.4347, 0.5264], ["O", "1a", 0.7236, 0.6194, 0.0391], ["O", "1a", 0.7608, 0.0488, 0.8953], ["O", "1a", 0.8204, 0.9732, 0.3227], ["O", "1a", 0.8717, 0.7573, 0.6534], ["O", "1a", 0.8951, 0.2849, 0.7273], ["O", "1a", 0.9398, 0.8454, 0.076]], "relaxed_in": "r²SCAN+U (U = 1.7 eV on Mn and 1 eV on V)", "starting_structure": "a calculated one from the Materials Project"}, "ground_state": {"method": "r²SCAN+U", "program": "dft", "energy_above_hull_meV_per_atom": 17}, "notes_on_the_results": {"notes": ["By their coarse meshes of k-points, the list's energies can be several meV off.", "The crystal's relaxation began in space group R3 with 36 atoms in the primitive cell, and didn't keep that symmetry.", "The magnetic order is undecided, since the lowest states are too close to rank with confidence. One of them has a net moment of 0.7 μB per formula unit, and the values are for another. Spins are opposed in all of the Mn2–V1 pairs at 2.94 Å and in all of the Mn1–Mn2 pairs at 2.98 Å. The spins form alternating (1 1 −1) layers, 1.7 to 2.5 Å apart.", "This is the lowest state found from 64 collinear starts. The list's distances and energies, per Mn or V atom, are from rougher runs with fewer k-points, on the structure relaxed from parallel spins. With the two compared states relaxed and with the full k-points, this state lies 3.2 meV per Mn or V atom below parallel spins. The order that is lowest in the list has no final run to set against this one, so the pattern of the opposed spins is in doubt. In the rougher runs, an opposed order at −1.7 meV per Mn or V atom has a gap in r²SCAN+U that is 0.18 eV wider than parallel spins'. The list leaves out further states, from −1.7 up.", "The electrons with a U may settle in several states, and this is the lowest that a search found in this cell. The orbitals with a U have less symmetry than the starting structure, and the atoms were free to follow."]}}